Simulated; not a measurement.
{"formula": "YOAt", "space_group": "P4/nmm", "property": "electric field gradients and quadrupole couplings", "method": {"name": "r²SCAN+rVV10", "program": "dft", "known_error": "In our tests on 74 crystals, 83 quadrupole couplings of various elements lay typically 10% from the measured ones, and within 25% four times in five, though small ones can be far off."}, "notes": ["The gradients are for atoms at rest. Vzz is the tensor's principal value of largest size. A coupling is the size of eQVzz/h, for the isotope's tabulated quadrupole moment Q (Stone, IAEA, INDC(NDS)-0833, 2021).", "Spin–orbit coupling is left out, which can move the gradients at and beside At. In our tests it moved some heavy elements' by next to nothing, and Bi's in Bi₂Se₃ by over half.", "We haven't compared a gradient at At with measurement, so the known error doesn't cover it.", "The remaining notes are on the crystal's structure and ground state.", "Nearly all the compounds of At from which the hull is built are copies of like elements' compounds, so a missing competing phase is likelier than usual.", "Spin–orbit coupling, left out unless a result names it, is strong in At. In our r²SCAN tests it raised four astatides' formation energies by 0.2 eV per At atom, lowered KAtF₄'s by as much, and narrowed the astatides' gaps by up to 0.9 eV.", "The gap in r²SCAN+rVV10 is typically 20 to 30% too narrow, by our tests.", "With spin–orbit coupling a gap in r²SCAN+rVV10 is usually too narrow, so it needn't be nearer the real one than the gap without."], "structure": {"origin_choice": 2, "cell": {"a": 3.963, "c": 9.478}, "sites": [["Y", "2c", 0.25, 0.25, 0.1122], ["O", "2a", 0.75, 0.25, 0], ["At", "2c", 0.25, 0.25, 0.6761]], "relaxed_in": "r²SCAN+rVV10", "starting_structure": "a guess, made by putting other elements into another crystal's structure, with its cell estimated from like compounds, by learned potentials and a fit to DFT's volumes"}, "values": {"sites": {"Y": {"Vzz_1e21_V_per_m2": 8.63, "asymmetry": 0.0}, "O": {"Vzz_1e21_V_per_m2": 0.44, "asymmetry": 0.0, "Vzz_axis": "along c", "isotope": "17O", "quadrupole_coupling_size_MHz": 0.273, "highest_NQR_line_MHz": 0.082}, "At": {"Vzz_1e21_V_per_m2": -3.86, "asymmetry": 0.0}}}, "ground_state": {"method": "r²SCAN+rVV10", "program": "dft", "energy_above_hull_meV_per_atom": 0, "magnetic_order": "none"}, "notes_on_the_results": {"notes": ["By Löwdin's projections, O's p orbital along the axis of Vzz holds 1.68 electrons, and the two across it 1.66 each on average. These counts move charge from anions to cations, so they compare only between sites with like neighbours, and to about 0.03 electron. In our tests an imbalance of under 0.2 electron followed the gradient poorly."]}, "run_times": {"this_property": ["r²SCAN+rVV10 single point with electric field gradients (6 atoms, 256 k-points): 8 s on 4 vCPUs (Intel Xeon).", "r²SCAN+rVV10 single point (6 atoms, 256 k-points): 11 s on 4 vCPUs (Intel Xeon).", "Together these used 76 vCPU-seconds."]}}